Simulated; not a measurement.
{"step": "AlI3* + CuCl* → AlClI3* + Cu*", "face": "θ-CuAl₂(101)", "about": "Part of a network of reactions for the thermal atomic layer deposition of CuAl2 on itself. The slab was cut from the crystal at rev-vdW-DF2's lattice (a = 6.044, c = 4.870 Å), and is 6.3 Å thick, with its lowest 42% of atoms held and Al and Cu outermost. In rev-vdW-DF2 its surface energy is 20% above that of the lowest face that was tried, (001), at chemical potentials midway between those of the film's equilibria with its two neighbouring solids. In rev-vdW-DF2's tests of this slab with Cl, CO and an adatom, a finer k-mesh than the energies' moved an energy of adsorption by up to 0.03 eV (2.5%), a wider cell (where the site was the same) by 0.01 eV (1.1%), and more held layers by 0.11 eV (10.4%), where the percentages are of those energies' mean size. By rev-vdW-DF2's static energies this ending would take up more Al even at the film's Al-poor limit, so a lone fragment here binds to a face that would probably be partly covered. The film is taken to be this form of the crystal, though it may grow in another, or be amorphous.", "method": "Plane-wave PAW DFT in our DFT code. rev-vdW-DF2 made the structures and vibrations, from starts that learned potentials proposed, and r²SCAN+rVV10, optB88-vdW and RPBE are single points on those structures. optB88-vdW is close kin to rev-vdW-DF2, so their agreement shows little, and RPBE has no dispersion, so it binds large fragments too weakly. A star marks what is adsorbed. Each fragment is alone in its cell on a clean face, where a film that grows is crowded and rough. Energies are electronic, with no zero-point energy unless they say so. The slab is Al48Cu24, with its lowest 30 atoms held, in a cell of 1.41 nm² by 22.5 Å, with a dipole correction. Its k-mesh is 2×2 shifted for structures and 3×3 shifted for energies, which are extrapolated from a Gaussian smearing of 0.2 eV. Each energy had a search for lower electronic states. rev-vdW-DF2's also tested for a magnet, and the other methods have spin only where it found one. Wavenumbers are with the slab held still, so by the reduced mass the stretch of a bond to one of its atoms is too low, by up to about half where that atom is much the lighter. Reactants and products are each at their lowest found, and apart, from runs that aren't among those timed here. For a metal complex that any cycle doses, a whole silane, H2, O2, O3 and N2O, that is only among the forms in which it lands from the gas. Atoms count as bonded within 1.22 times the sum of their covalent radii plus 0.1 Å, and hollows of different stacking aren't told apart.", "search": "The learned potential PET-MAD began 36 scans and 80 guesses with the bonds half made, and refined the lowest. Another learned potential climbed from 32 copies of the lowest tops. DFT tried 1 of the lowest paths, and a lower one may exist. Moves between sites and conformers are taken to be faster than the step. One calculator jumped between all these structures, which is the likely cause of any warning on its trajectory's energy.", "known_errors": ["Against 15 barriers of small molecules on Ru, Rh, Ir and NiAl, derived from measurements (three are those of functionals that match molecular beams, one of them RPBE), the mean absolute error was 0.41 eV (46% of the mean size) in rev-vdW-DF2, 0.50 (55%) in r²SCAN+rVV10, 0.35 (39%) in optB88-vdW and 0.16 (18%) in RPBE. On average rev-vdW-DF2 put the 7 from the gas 0.56 eV (77%) too low, the 5 splittings on the surface 0.29 eV (31%) too low and the 3 recombinations 0.28 eV (22%) too high. In rev-vdW-DF2, 29 differences between them of over 0.2 eV (0.87 on average) were 58% off, and 86% had the right sign. So rev-vdW-DF2 missed our pass mark (0.2 eV and 25%, with differences under 50% off and 85% right in sign). RPBE met it. Trends between faces are barely tested. No measured case had a halogen, a precursor or a large ligand, or was on Mo or a silicide.", "In all 26 whole reactions that were checked against tabulated enthalpies (of metal halides, carbonyls and RuO₄), all four methods put the way from the gaseous precursor to the film too far uphill, by a mean 1.6 to 1.9 eV a molecule (47% to 57% of the mean size). Their spread doesn't show this error, and how it's shared among the steps is unknown.", "A random 162 steps were searched again on PET-MAD alone, about three times as hard and from another seed. In rev-vdW-DF2 its top was over 0.1 eV lower (about 14% of a typical barrier) in 24, and that much higher in 11. Only 10 of the lower ones were converged saddles that lead to the products, and those were at most 0.5 eV lower.", "As a test of the program alone, VASP made r²SCAN+rVV10 single points on the same structures for 1099 steps of smaller fragments without spin. Its barriers differed from our DFT code's by a mean 0.004 eV (0.6% of their mean size), and by at most 0.03."], "outcome": "On the lowest proposed path DFT couldn't converge this step's saddle, so the barrier is only an estimate, which may be too high or too low. The top is no stationary point: DFT relaxed it with its reacting coordinates held where PET-MAD's path was highest, and with springs on any other bond within the adsorbate that was about to part. ", "reaction_energy_eV": {"rev-vdW-DF2": 0.47, "r²SCAN+rVV10": 0.73, "optB88-vdW": 0.42, "RPBE": 0.43, "range": "0.31 eV, 60% of their mean size (0.31 eV without RPBE)", "signs": "agree"}, "in_rev-vdW-DF2": {"apart": {"AlI3*": "Al to 1 Al and 1 Cu; I to 1 Al (×2)", "CuCl*": "Cu to 5 Al and 1 Cu; Cl to 1 Al", "AlClI3*": "I to 1 Al; I to 1 Cu", "Cu*": "Cu to 5 Al and 1 Cu"}, "at_the_top": {"bonds_to_the_slab_Å": {"Al1–Cu(s)": [2.45], "Al1–Al(s)": [2.96], "I3–Cu(s)": [2.75], "I3–Al(s)": [3.22], "Cu5–Al(s)": [2.38, 2.62, 2.65, 2.67, 2.7], "Cu5–Cu(s)": [2.59], "Cl6–Al(s)": [2.41]}, "own_bonds_Å": {"Al1–I2": 2.55, "Al1–I3": 3.13, "Al1–I4": 2.74, "I4–Cu5": 2.62, "Al1–Cl6": 2.27}, "bader_charge_e": -1.43, "bader_charges_e": {"Al1": 1.84, "I2": -0.67, "I3": -0.48, "I4": -0.5, "Cu5": -0.75, "Cl6": -0.87}, "work_function_eV": {"clean": 4.6, "with_it": 5.01}, "d_band_centre_of_the_bonded_atoms_when_clean_eV": -3.3, "largest_move_of_a_slab_atom_Å": 0.24, "wavenumbers_cm-1": "19 23 28 33 55 60 65 70 93 98 102 107 125 160 189 228 324 352", "structure_Å": "Al1 0.00 0.00 2.03; I2 -1.64 0.72 3.85; I3 0.61 3.07 1.85; I4 2.62 -0.10 2.84; Cu5 2.90 -0.47 0.26; Cl6 -0.08 -2.25 2.32; Cu(s) -0.66 -0.11 -0.33; Al(s) 0.78 -2.08 0.08; Al(s) 1.36 1.37 -0.78; Cu(s) 2.32 3.70 -0.21; Al(s) 3.42 -0.06 -2.03; Al(s) 4.37 -2.49 -0.62; Cu(s) 5.42 -0.17 -0.29; Al(s) 4.07 1.94 -0.01"}}, "notes": ["Past the top further bonds part, to give AlClI2* + Cu* + I*, so the path doesn't end at the equation's products, and any backward rate follows only from detailed balance.", "In rev-vdW-DF2, r²SCAN+rVV10 the top lies below the reactants or the products, so the barrier is only the rise to the higher of those."], "run_times": ["a search for a fragment's poses with the learned potential PET-MAD (76 atoms): 1,207 s on 16 vCPUs (Intel Xeon).", "a search for a step's saddles with the learned potential PET-MAD (78 atoms): 2,277 s on 16 vCPUs (Intel Xeon).", "rev-vdW-DF2 search for a saddle and its ends in our DFT code, with the learned potential PET-MAD choosing the steps (78 atoms): 2,938 s on 16 vCPUs (AMD EPYC).", "rev-vdW-DF2 relaxation of a slab in our DFT code (72 atoms): 53 s on 16 vCPUs (Intel Xeon).", "rev-vdW-DF2 single point on a slab in our DFT code, with a search for lower electronic states, 3 runs (72 to 78 atoms): 18 to 446 s each on 16 vCPUs (AMD EPYC, Intel Xeon).", "r²SCAN+rVV10 single point on a slab in our DFT code, with a search for lower electronic states, 2 runs (72 to 78 atoms): 133 to 152 s each on 16 vCPUs (AMD EPYC, Intel Xeon).", "optB88-vdW single point on a slab in our DFT code, with a search for lower electronic states, 2 runs (72 to 78 atoms): 28 to 57 s each on 16 vCPUs (AMD EPYC).", "RPBE single point on a slab in our DFT code, with a search for lower electronic states, 2 runs (72 to 78 atoms): 21 to 39 s each on 16 vCPUs (AMD EPYC, Intel Xeon).", "searches for saddles and their ends with a learned potential, and not DFT (78 atoms): 19 s on one shared H100.", "rev-vdW-DF2 force constants of an adsorbate by finite differences in our DFT code (78 atoms): 1,039 s on 16 vCPUs (Intel Xeon)."]}